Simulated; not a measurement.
{"formula": "La3P2", "space_group": "R-3m", "property": "altermagnetism and spin splitting", "method": {"name": "r²SCAN+rVV10", "program": "dft", "known_error": "Its classing of a given order agreed with a second analysis for all 137 antiferromagnets in our tests, so it is as sure as the calculated order and structure."}, "notes": ["These values belong to the calculated collinear order, which may well not be the real one, and another order would have others.", "In the calculated order, spins are parallel out to 5.94 Å, and opposed in all of the La2–La2 pairs at 7.18 Å and in none at 7.29 Å. An element's sites are numbered as they come in the structure. The real crystal's pattern can be another.", "The remaining notes are on the crystal's structure and ground state.", "r²SCAN+rVV10 can give a metal moments that are too large, or that the real one lacks, and can choose the wrong order."], "structure": {"cell": {"a": 4.234, "c": 30.381}, "sites": [["La", "3a", 0, 0, 0], ["La", "6c", 0, 0, 0.2222], ["P", "6c", 0, 0, 0.392]], "relaxed_in": "r²SCAN+rVV10", "starting_structure": "a calculated one from the Alexandria database"}, "values": {"is_altermagnet": false, "largest_spin_moment_within_a_sphere_μB": 0.25}, "ground_state": {"method": "r²SCAN+rVV10", "program": "dft", "energy_above_hull_meV_per_atom": 37, "magnetic_order": "antiferromagnetic"}, "notes_on_the_results": {"notes": ["It isn't an altermagnet, since a translation takes one spin's atoms to the other's, which makes the two spins' bands the same at every k-point. None of the orders that were searched is one."]}}